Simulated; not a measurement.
{"material": "amorphous Ti₅₀Zr₃₅Ta₁₅ oxide", "nominal_atomic_percent": {"O": 67.48, "Ta": 4.88, "Ti": 16.26, "Zr": 11.38}, "how_its_cells_were_made": "The learned potential PET-MAD-S 1.6 cooled 6 melts of about 100 atoms (starting temperature 3500 to 4200 K) at 77 to 230 K/ps, with its pressure corrected to DFT's, to 45% of their starting temperature, and then to 300 K in a few ps. VASP, in r²SCAN+rVV10 without spin, then relaxed each glass's atoms and volume at 0 K. Springs kept the hot anions from pairing. So fast a quench leaves more disorder than a real glass has, and the composition may really crystallise or unmix.", "cell": "Number 5 of 6. One cell's values scatter about the glass's.", "atoms_in_the_cell": {"O": 66, "Ta": 4, "Ti": 16, "Zr": 12}, "structure": {"method": "A learned potential's quench, last relaxed in r²SCAN+rVV10 by our DFT code.", "cubic_cell_side_angstrom": 10.624, "positions_angstrom": {"O": [[1.65, 1.67, 7.55], [10.58, 7.4, 4.51], [0.89, 4.24, 8.66], [8.14, 3.04, 9.6], [7.13, 6.77, 1.27], [0.64, 0.24, 3.59], [5.6, 1.33, 7.05], [3.31, 3.29, 8.31], [3.66, 3.7, 2.54], [5.26, 1.3, 1.49], [0.02, 0.47, 1.06], [4.79, 3.39, 5.21], [8.58, 10.27, 4.51], [9.93, 6.7, 0.58], [1.69, 6.98, 9.37], [6.42, 9.39, 6.31], [2.14, 1.9, 5.06], [0.79, 10.1, 6.32], [5.35, 2.61, 9.88], [6.55, 3.89, 2.69], [2.2, 8.79, 4.61], [8.24, 4.62, 6.68], [2.65, 1.89, 0.21], [6.26, 9.32, 1.48], [1.95, 7.01, 6.44], [8.33, 7.21, 5.7], [5.95, 0.42, 4.08], [0.02, 5.53, 6.65], [8.86, 9.14, 10.12], [0.03, 4.06, 4.24], [3.3, 4.49, 10.6], [1.24, 5.25, 1.71], [1.52, 2.38, 2.53], [10.39, 1.62, 9.08], [6.84, 7.9, 3.83], [2.35, 4.4, 6.04], [6.34, 8.71, 9.26], [6.38, 0.47, 9.46], [4.48, 7.38, 5.52], [8.92, 5.85, 3.19], [8.81, 3.93, 1.28], [9.49, 8.53, 2.51], [6.53, 6.81, 7.47], [8.17, 1.16, 7.46], [2.09, 6.24, 3.79], [4.05, 8.29, 8.34], [10.19, 1.84, 5.8], [10.15, 7.97, 7.47], [3.27, 0.29, 3.38], [0.6, 3.17, 0.27], [6.02, 3.71, 7.76], [1.09, 9.49, 9.47], [3.53, 10.19, 0.9], [6.27, 5.48, 5.0], [3.73, 0.07, 9.13], [7.49, 2.74, 4.98], [3.58, 0.13, 6.3], [6.16, 5.45, 9.89], [9.44, 2.05, 3.03], [8.91, 6.25, 8.99], [4.68, 6.2, 2.96], [4.34, 8.6, 2.91], [4.16, 5.76, 8.32], [4.54, 7.45, 0.23], [8.12, 0.61, 1.03], [1.62, 8.38, 1.34]], "Ta": [[5.0, 10.48, 2.63], [6.35, 7.55, 5.72], [5.01, 4.4, 3.53], [6.89, 2.15, 8.55]], "Ti": [[3.42, 7.49, 4.08], [8.64, 7.49, 3.83], [0.68, 8.21, 6.02], [2.3, 10.59, 5.06], [6.66, 4.05, 6.05], [2.15, 3.83, 1.33], [4.67, 4.31, 9.45], [1.47, 2.69, 9.2], [5.53, 7.48, 1.74], [0.5, 2.21, 4.12], [9.04, 6.17, 7.17], [7.32, 9.82, 10.59], [10.62, 0.98, 7.27], [5.46, 7.06, 9.02], [1.11, 5.31, 5.16], [4.3, 1.17, 10.52]], "Zr": [[10.41, 7.93, 9.55], [7.34, 0.71, 5.56], [2.17, 5.59, 7.96], [2.81, 8.75, 10.02], [8.23, 5.55, 0.17], [5.17, 9.98, 7.93], [3.54, 2.34, 6.52], [9.53, 2.14, 0.29], [1.85, 0.49, 1.79], [0.54, 7.06, 2.24], [8.53, 3.84, 3.31], [9.35, 10.55, 2.65]]}}, "density": {"method": "The volume that VASP's r²SCAN+rVV10 gave after the learned potential's quench.", "known_error": "It was 4% from the measured density (root mean square) in 45 oxide glasses and dense films.", "g_per_cm3": 5.04}, "thermal_conductivity": {"method": "Calculated by the harmonic theory of Allen and Feldman, in r²SCAN+rVV10 without spin, by our plane-wave PAW DFT code. That relaxed the cell's atoms again at its volume, to 0.003 eV/Å, and found its force constants by perturbation theory, at 500 eV and Γ. They were interpolated to 4×4×4 wavevectors, with the long-ranged forces of the Born charges. A mode's diffusivity sums its couplings to the others by the heat flux, and we gave that sum's delta function a Gaussian's standard deviation of 1.2 meV, which is four spacings of the lower half of the modes. The modes have Bose–Einstein statistics, and the structure is frozen at every temperature. Anharmonicity, the long free paths of sound waves, any electrons' heat and a film's interfaces are left out.", "known_error": "It usually reads low, and it failed its check on films. For about 55 bulk oxide glasses at room temperature, it gave a median 0.8 of the measured value, and 0.65 to 1.1 for eight in ten. About a quarter of those were measured as diffusivities, which we multiplied by our own heat capacities. For 19 oxide and nitride films the median was 0.8 too, but that range was 0.5 to 1.6, and it predicted the changes between one laboratory's films no better than assuming none. In–Zn and In–Ga–Zn oxides read 0.45 to 0.75, and no oxide of Hf or Zr could be checked. Other temperatures are nearly unchecked, and the cold values can be much lower still, as Si₃N₄'s was at 100 K.", "cautions": ["Some of these results are doubtful; see the notes after them."], "at_300_k_w_per_m_k": 0.993, "along_x_y_and_z_at_300_k_w_per_m_k": [0.975, 0.987, 1.02], "by_temperature_w_per_m_k": {"100 K": 0.461, "150 K": 0.66, "200 K": 0.807, "250 K": 0.914, "300 K": 0.993, "400 K": 1.09, "500 K": 1.15, "600 K": 1.19}, "notes_on_the_results": {"cautions": ["In this cell, some interpolated modes away from Γ are imaginary, and are left out."]}}, "dielectric_response": {"method": "Perturbation theory in r²SCAN+rVV10 by our DFT code, on a shifted 2×2×2 mesh, with the ions' part from the harmonic modes at Γ. One soft mode can dominate that part in a cell.", "known_error": "These weren't themselves checked against measurements. In 356 oxide cells both constants were a median 2% above those of a method in VASP, whose static constant erred by about 25% against measured oxides. That one was 1.6 to 1.8 times too high for five of nine films with much La or Zr, and only 0.4 to 0.6 of the four highest measured constants, those of Nb₂O₅, SrTa₂O₆, LaLuO₃ and a bismuth borate.", "electronic_dielectric_constant": 4.96, "static_dielectric_constant": 26.6, "mean_born_charges_e": {"O": -2.61, "Ta": 6.08, "Ti": 5.11, "Zr": 5.51}}, "notes_on_the_results": {"remarks": ["1 of the 6 melts showed Bragg peaks at first, and ended amorphous only when cooled again, faster."]}, "run_times": ["r²SCAN+rVV10 relaxation, perturbation theory with a field and Allen–Feldman sums in our DFT code (98 atoms): 733 s on 16 vCPUs (AMD EPYC)."]}